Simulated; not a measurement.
{"series": "Ions by the loss of H from SnH(OMe)ₙ, in the gas", "what_changes": "the number of OMe ligands, n", "about": "These values are gathered from the members' own records, and the series may have further members that aren't given here. A pair of members is compared in the methods that have both. The methods disagree on it if two put it in opposite orders, each by more than any stated margin, and it's otherwise too close to tell if one is within that margin. Signs are counted likewise. A percentage is null where the mean size is within the margin. Agreement between methods doesn't show that they're right.", "quantities": [{"quantity": "the threshold at 0 K of dissociative attachment, with the electron on what is lost, in eV", "methods_and_checks": ["A threshold is the least energy that an electron has to bring for the parts at rest, with no barrier or resonance calculated, and a negative one means that the step gives out energy. Single points in PySCF, in a triple-zeta basis with diffuse functions (quadruple zeta for CCSD(T)), on ωB97X-D3(BJ) structures, with a shared spin–orbit shift and, unless the value is vertical, zero-point energy. A member may never have been made. Each ion has the lowest form that any start reached. Other isomers weren't searched for, and may lie lower. Thresholds of attachment aren't checked against measurements."], "members": [{"member": "e⁻ + SnH → Sn + H⁻", "note": "One determinant may give only part of the spin–orbit lowering of the free Sn, so thresholds that produce it may be too high.", "ωB97M-V": 1.79, "PBE0-D3(BJ)": 1.88, "r²SCAN-D4": 1.85, "B2GP-PLYP-D3(BJ)": 1.94, "CCSD(T)": 1.79}, {"member": "e⁻ + SnH(OMe) → Sn(OMe) + H⁻", "ωB97M-V": 1.92, "PBE0-D3(BJ)": 1.99, "r²SCAN-D4": 1.93, "B2GP-PLYP-D3(BJ)": 2.07, "CCSD(T)": 1.96}, {"member": "e⁻ + SnH(OMe)2 → Sn(OMe)2 + H⁻", "ωB97M-V": 0.15, "PBE0-D3(BJ)": 0.34, "r²SCAN-D4": 0.34, "B2GP-PLYP-D3(BJ)": 0.25, "CCSD(T)": 0.14}, {"member": "e⁻ + SnH(OMe)3 → Sn(OMe)3 + H⁻", "ωB97M-V": 2.23, "PBE0-D3(BJ)": 2.23, "r²SCAN-D4": 2.06, "B2GP-PLYP-D3(BJ)": 2.39, "CCSD(T)": 2.33}], "agreement": {"margin": 0.05, "all methods": {"on_each_member's_sign": {"agree": 4, "disagree": 0}, "on_each_pair's_order": {"agree": 6, "disagree": 0}}, "PBE0-D3(BJ) against ωB97M-V": {"on_each_member's_sign": {"agree": 4, "disagree": 0}, "on_each_pair's_order": {"agree": 6, "disagree": 0}, "mean_difference": 0.0875, "mean_absolute_difference_as_percent_of_the_mean_size": 5.7, "mean_absolute_difference_in_changes_between_members_as_percent_of_their_mean_size": 9.3}, "r²SCAN-D4 against ωB97M-V": {"on_each_member's_sign": {"agree": 4, "disagree": 0}, "on_each_pair's_order": {"agree": 6, "disagree": 0}, "mean_difference": 0.0225, "mean_absolute_difference_as_percent_of_the_mean_size": 7.1, "mean_absolute_difference_in_changes_between_members_as_percent_of_their_mean_size": 17.7}, "B2GP-PLYP-D3(BJ) against ωB97M-V": {"on_each_member's_sign": {"agree": 4, "disagree": 0}, "on_each_pair's_order": {"agree": 6, "disagree": 0}, "mean_difference": 0.14, "mean_absolute_difference_as_percent_of_the_mean_size": 9.2, "mean_absolute_difference_in_changes_between_members_as_percent_of_their_mean_size": 2.8}, "CCSD(T) against ωB97M-V": {"on_each_member's_sign": {"agree": 4, "disagree": 0}, "on_each_pair's_order": {"agree": 6, "disagree": 0}, "mean_difference": 0.0325, "mean_absolute_difference_as_percent_of_the_mean_size": 2.5, "mean_absolute_difference_in_changes_between_members_as_percent_of_their_mean_size": 5.8}}}, {"quantity": "the threshold at 0 K of dissociative ionisation, in eV", "methods_and_checks": ["A threshold is the least energy that an electron has to bring for the parts at rest, with no barrier or resonance calculated, and a negative one means that the step gives out energy. Single points in PySCF, in a triple-zeta basis with diffuse functions (quadruple zeta for CCSD(T)), on ωB97X-D3(BJ) structures, with a shared spin–orbit shift and, unless the value is vertical, zero-point energy. A member may never have been made. Each ion has the lowest form that any start reached. Other isomers weren't searched for, and may lie lower. The check that follows covers only the members that are marked as within it. On 16 measured thresholds of dissociative ionisation (of halomethanes, three hydrides and three carbonyls), ωB97M-V is off by a mean of 0.25 eV (2.1%), which passes the limit of 3% that was set beforehand, as do its trends."], "members": [{"member": "e⁻ + SnH → Sn⁺ + H + 2 e⁻", "ωB97M-V": 9.59, "PBE0-D3(BJ)": 9.62, "r²SCAN-D4": 9.78, "B2GP-PLYP-D3(BJ)": 9.51, "CCSD(T)": 9.65}, {"member": "e⁻ + SnH(OMe) → Sn(OMe)⁺ + H + 2 e⁻", "ωB97M-V": 9.09, "PBE0-D3(BJ)": 9.03, "r²SCAN-D4": 9.09, "B2GP-PLYP-D3(BJ)": 8.92, "CCSD(T)": 9.1}, {"member": "e⁻ + SnH(OMe)2 → Sn(OMe)2⁺ (rearranged) + H + 2 e⁻", "note": "Sn(OMe)2⁺ has 1 stretched or broken C–H bond (2.16 Å) and 1 new O–H contact at a bonding distance (0.98 Å). So this value isn't comparable with an intact ion's.", "ωB97M-V": 9.26, "PBE0-D3(BJ)": 9.17, "r²SCAN-D4": 9.29, "B2GP-PLYP-D3(BJ)": 9.11, "CCSD(T)": 9.31}, {"member": "e⁻ + SnH(OMe)3 → Sn(OMe)3⁺ + H + 2 e⁻", "ωB97M-V": 10.62, "PBE0-D3(BJ)": 10.45, "r²SCAN-D4": 10.43, "B2GP-PLYP-D3(BJ)": 10.42, "CCSD(T)": 10.57}], "agreement": {"margin": 0.05, "all methods": {"on_each_member's_sign": {"agree": 4, "disagree": 0}, "on_each_pair's_order": {"agree": 6, "disagree": 0}}, "PBE0-D3(BJ) against ωB97M-V": {"on_each_member's_sign": {"agree": 4, "disagree": 0}, "on_each_pair's_order": {"agree": 6, "disagree": 0}, "mean_difference": -0.0725, "mean_absolute_difference_as_percent_of_the_mean_size": 0.9, "mean_absolute_difference_in_changes_between_members_as_percent_of_their_mean_size": 12.8}, "r²SCAN-D4 against ωB97M-V": {"on_each_member's_sign": {"agree": 4, "disagree": 0}, "on_each_pair's_order": {"agree": 6, "disagree": 0}, "mean_difference": 0.0075, "mean_absolute_difference_as_percent_of_the_mean_size": 1.1, "mean_absolute_difference_in_changes_between_members_as_percent_of_their_mean_size": 23.8}, "B2GP-PLYP-D3(BJ) against ωB97M-V": {"on_each_member's_sign": {"agree": 4, "disagree": 0}, "on_each_pair's_order": {"agree": 6, "disagree": 0}, "mean_difference": -0.15, "mean_absolute_difference_as_percent_of_the_mean_size": 1.6, "mean_absolute_difference_in_changes_between_members_as_percent_of_their_mean_size": 7.7}, "CCSD(T) against ωB97M-V": {"on_each_member's_sign": {"agree": 4, "disagree": 0}, "on_each_pair's_order": {"agree": 6, "disagree": 0}, "mean_difference": 0.0175, "mean_absolute_difference_as_percent_of_the_mean_size": 0.4, "mean_absolute_difference_in_changes_between_members_as_percent_of_their_mean_size": 7.5}}}, {"quantity": "the threshold at 0 K of dissociative attachment, with the electron on what remains, in eV", "methods_and_checks": ["A threshold is the least energy that an electron has to bring for the parts at rest, with no barrier or resonance calculated, and a negative one means that the step gives out energy. Single points in PySCF, in a triple-zeta basis with diffuse functions (quadruple zeta for CCSD(T)), on ωB97X-D3(BJ) structures, with a shared spin–orbit shift and, unless the value is vertical, zero-point energy. A member may never have been made. Each ion has the lowest form that any start reached. Other isomers weren't searched for, and may lie lower. Thresholds of attachment aren't checked against measurements."], "members": [{"member": "e⁻ + SnH → Sn⁻ + H", "ωB97M-V": 1.44, "PBE0-D3(BJ)": 1.22, "r²SCAN-D4": 1.17, "B2GP-PLYP-D3(BJ)": 1.33, "CCSD(T)": 1.28}, {"member": "e⁻ + SnH(OMe) → Sn(OMe)⁻ + H", "ωB97M-V": 1.79, "PBE0-D3(BJ)": 1.58, "r²SCAN-D4": 1.55, "B2GP-PLYP-D3(BJ)": 1.71, "CCSD(T)": 1.72}, {"member": "e⁻ + SnH(OMe)2 → Sn(OMe)2⁻ + H", "ωB97M-V": 0.24, "PBE0-D3(BJ)": 0.19, "r²SCAN-D4": 0.25, "B2GP-PLYP-D3(BJ)": 0.15, "CCSD(T)": 0.19}, {"member": "e⁻ + SnH(OMe)3 → Sn(OMe)3⁻ + H", "ωB97M-V": -0.13, "PBE0-D3(BJ)": -0.15, "r²SCAN-D4": -0.17, "B2GP-PLYP-D3(BJ)": -0.18, "CCSD(T)": -0.09}], "agreement": {"margin": 0.05, "all methods": {"on_each_member's_sign": {"agree": 4, "disagree": 0}, "on_each_pair's_order": {"agree": 6, "disagree": 0}}, "PBE0-D3(BJ) against ωB97M-V": {"on_each_member's_sign": {"agree": 4, "disagree": 0}, "on_each_pair's_order": {"agree": 6, "disagree": 0}, "mean_difference": -0.125, "mean_absolute_difference_as_percent_of_the_mean_size": 13.9, "mean_absolute_difference_in_changes_between_members_as_percent_of_their_mean_size": 10.9}, "r²SCAN-D4 against ωB97M-V": {"on_each_member's_sign": {"agree": 4, "disagree": 0}, "on_each_pair's_order": {"agree": 6, "disagree": 0}, "mean_difference": -0.135, "mean_absolute_difference_as_percent_of_the_mean_size": 15.6, "mean_absolute_difference_in_changes_between_members_as_percent_of_their_mean_size": 14.9}, "B2GP-PLYP-D3(BJ) against ωB97M-V": {"on_each_member's_sign": {"agree": 4, "disagree": 0}, "on_each_pair's_order": {"agree": 6, "disagree": 0}, "mean_difference": -0.0825, "mean_absolute_difference_as_percent_of_the_mean_size": 9.2, "mean_absolute_difference_in_changes_between_members_as_percent_of_their_mean_size": 2.7}, "CCSD(T) against ωB97M-V": {"on_each_member's_sign": {"agree": 4, "disagree": 0}, "on_each_pair's_order": {"agree": 6, "disagree": 0}, "mean_difference": -0.06, "mean_absolute_difference_as_percent_of_the_mean_size": 8.9, "mean_absolute_difference_in_changes_between_members_as_percent_of_their_mean_size": 8.9}}}]}